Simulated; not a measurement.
{"formula": "Cu2HgGeS4", "space_group": "I-42m", "property": "piezoelectric response", "method": {"name": "r²SCAN, from the Berry phases and stresses of strained cells, the Born charges and the vibrations at Γ, at 0 K", "program": "dft", "known_error": "In our tests of r²SCAN on three crystals like wurtzite, d₃₃ was 2 to 20% from the measured one, and a soft crystal's coefficients, or those whose electrons' and atoms' parts largely cancel, can be much further off."}, "notes": ["The coefficients are the independent ones of one domain, in Voigt's notation, with x along a and y in the plane of a and b. e is for a held strain, and d for a free crystal.", "The remaining notes are on the crystal's structure and ground state.", "The ground state's two gaps alone don't show whether spin–orbit coupling has inverted the bands.", "r²SCAN puts Cu's and Ag's filled d levels too high, so such a compound's gap is typically 0.6 to 1.1 eV too narrow, and can close."], "caution": "Some of these results are doubtful; see the notes after them.", "values": {"largest_longitudinal_e_C_per_m2": 0.43, "largest_longitudinal_d_pC_per_N": 5.5, "largest_shear_d_pC_per_N": 12.9, "size_of_hydrostatic_d_pC_per_N": 0.0, "largest_longitudinal_g_mV_m_per_N": 39.4, "largest_thickness_coupling_k2_percent": 1.0, "largest_shear_thickness_coupling_k2_percent": 4.3, "largest_clamped_film_e31f_C_per_m2": 0.5, "largest_harvesting_figure_GPa": 1.8, "e_C_per_m2": {"e14": -0.5, "e36": -0.13}, "d_pC_per_N": {"d14": -12.9, "d36": -2.8}, "elastic_constants_GPa": {"C11": 103, "C12": 67.2, "C13": 64.4, "C33": 96.0, "C44": 38.5, "C66": 44.6}}, "structure": {"cell": {"a": 5.507, "c": 10.494}, "sites": [["Cu", "4d", 0, 0.5, 0.25], ["Hg", "2a", 0, 0, 0], ["Ge", "2b", 0, 0, 0.5], ["S", "8i", 0.2251, 0.2251, 0.365]], "relaxed_in": "r²SCAN", "starting_structure": "a measured one from the Crystallography Open Database"}, "ground_state": {"method": "r²SCAN", "program": "dft", "energy_above_hull_meV_per_atom": 0, "magnetic_order": "none"}, "notes_on_the_results": {"notes": ["The longitudinal e is largest in size along (x, y, z) = (0.58, 0.58, 0.58), at −0.43 C/m². Of that, +0.80 comes from the electrons with the atoms held, and −1.23 from the atoms' shifts.", "A plate's most nearly longitudinal thickness vibration has a coupling k² of up to 1.0%, with the plate's normal along (x, y, z) = (0.57, 0.57, 0.60). Along it, the static permittivity with the cell held is 15.3, and the stiffness against stretching is 131 GPa. A shear thickness vibration's k² is up to 4.3%, with the normal along the lattice's [110].", "In a film that its substrate holds in the plane, the transverse coefficient e₃₁,f, which is the charge on its faces for a stretch in the plane, is up to 0.50 C/m² in size, with the film's normal along a. The harvesting figure e₃₁,f²/ε is up to 1.8 GPa, with the normal along (x, y, z) = (0.54, 0.54, 0.64), where the film's relative permittivity is 15.3.", "In size, the largest longitudinal d is 5.5 pC/N, along (x, y, z) = (0.58, 0.58, 0.58). The largest voltage coefficient g of a plate with electrodes on its faces, which is d over the free crystal's permittivity, both along its normal, is 39.4 mV m/N, along (x, y, z) = (0.56, 0.56, 0.60). The largest shear coefficient of any cut is 12.9 pC/N in size, with the field along a, and the shear in the plane normal to the field. The crystal isn't polar, so an equal pressure on all sides gives no polarisation.", "Spin–orbit coupling may invert the bands, and these values, which leave it out, could then be far off."]}, "run_times": {"this_property": ["r²SCAN DFPT Γ-point phonons, permittivity and Born charges with their ground state (8 atoms, 245 k-points, 2,400-point k-mesh for the field's response in a reduced basis): 12 min on 16 vCPUs (AMD EPYC).", "r²SCAN single point with Berry-phase polarisation, 3 runs (8 atoms, 8×8×8 k-mesh): 53 to 76 s each on 4 vCPUs (AMD EPYC), summing to 3.3 min.", "r²SCAN single point with Berry-phase polarisation, 2 runs (8 atoms, 8×8×8 k-mesh): 21 s each on 16 vCPUs (AMD EPYC).", "Together these used 3.6 vCPU-hours."]}}